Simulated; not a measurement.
{"formula": "Mg2VO3", "space_group": "P-3m1", "property": "core-level binding energy in X-ray photoemission", "of": {"line": "O 1s"}, "method": {"name": "r²SCAN+U (U = 1 eV on V) without the valence electrons' spin–orbit coupling, with a core electron taken out of one atom in a supercell of 144 atoms, and the valence electrons relaxed (ΔSCF)", "program": "dft", "known_error": "We have set no line with a U against a measurement. Without one, r²SCAN's own energies in crystals with a gap were usually too high, by up to 1.3 eV for a 1s line and 3.8 for others."}, "notes": ["The spins were started in the crystal's antiferromagnetic order.", "Counted from the valence band's top, an energy tells as much of that top as of the atom's charge, and a spectrum that is counted from the Fermi level would lie higher.", "The sites of O are numbered as the structure lists them, and a value without a site is the mean over its atoms.", "The energies are the calculation's own, with no measured line to set their scale. In the supercell, the DFT code's search for a lower state of the electrons was off. Satellites, vibrations and surfaces are left out.", "The remaining notes are on the crystal's structure and ground state.", "In our tests on oxides, the gap in r²SCAN with a U missed measured ones by 0.5 eV on average, and was about as often too wide as too narrow.", "r²SCAN+U can choose the wrong magnetic order, or give one to a crystal that really has none."], "caution": "The crystal's structure or ground state is in some doubt; see the notes after the results.", "structure": {"cell": {"a": 2.983, "c": 7.427}, "sites": [["Mg", "2d", "1/3", "2/3", 0.3367], ["V", "1a", 0, 0, 0], ["O", "1b", 0, 0, 0.5], ["O", "2d", "1/3", "2/3", 0.8229]], "relaxed_in": "r²SCAN+U (U = 1 eV on V)", "starting_structure": "a calculated one from the Open Quantum Materials Database"}, "values": {"binding_energy_from_the_valence_band_top_eV": 531.24, "binding_energy_from_the_valence_band_top_by_site_eV": {"O1": 531.25, "O2": 531.23}, "counted_from": "the valence band's top"}, "ground_state": {"method": "r²SCAN+U", "program": "dft", "energy_above_hull_meV_per_atom": 0, "magnetic_order": "antiferromagnetic"}, "notes_on_the_results": {"notes": ["The same calculation in plain r²SCAN gives a mean of 531.73 eV.", "The hole leaves the supercell charged. The DFT code adds 0.44 eV for its periodic images, with the electrons' permittivity of 3.8 to 4.4 that it gives in PBEsol+U.", "The remaining notes are on the crystal's structure and ground state.", "The lowest calculated mixture of competing phases rests on the fitted energy of V, with which that metal's compounds are usually off by 0.1 eV for each of its atoms, and seldom by over 0.3. Alloys and other metal-rich compounds of V are left out in r²SCAN+U, and one of them might lower the mixture.", "A non-collinear magnetic order, of which none was calculated, is likely to be lower.", "In its magnetic order, a distortion strains the crystal by up to 0.3% and shifts atoms by up to 0.05 Å, which is averaged out in the structure that is given."]}, "run_times": {"this_property": ["r²SCAN+U single point (24 atoms, 24 k-points, spin-polarised): 13 s on 4 vCPUs (AMD EPYC).", "PBEsol+U DFPT permittivity and Born charges with their ground state (24 atoms, 80 k-points, further k-points of its own for the field's response, spin-polarised): 57 s on 16 vCPUs (AMD EPYC).", "pydefect, image-charge correction: 2 s on 4 vCPUs (AMD EPYC).", "r²SCAN+U ΔSCF core-level binding energy from a ground state and a core-hole run, 2 runs (144 atoms, 4 k-points, spin-polarised): 6.7 to 6.8 min each on 16 vCPUs (AMD EPYC).", "r²SCAN single point (24 atoms, 24 k-points, spin-polarised): 11 s on 4 vCPUs (AMD EPYC).", "r²SCAN ΔSCF core-level binding energy from a ground state and a core-hole run, 2 runs (144 atoms, 4 k-points, spin-polarised): 6.0 to 6.5 min each on 16 vCPUs (AMD EPYC).", "Together these used 7.2 vCPU-hours."]}}